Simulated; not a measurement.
{"formula": "TlCeBr4", "space_group": "C2/c", "property": "Bader charges", "method": {"name": "r²SCAN+U (U = 1 eV on Ce), with Bader's analysis of the density", "program": "our DFT code", "known_error": "In our tests on over 100 crystals, our DFT code's and VASP's mean charges of an element differed by 0.01 e in the median, and by about 0.3 e at most, in perchlorates, where our DFT code's match a calculation with all the electrons."}, "notes": ["A Bader charge is not an oxidation state: in a salt it's usually smaller, and in an alloy it also counts how the atoms share the space.", "Our own script averages the atoms' charges, and gives any maximum of the density on a bond between two like atoms of a non-metal or metalloid to those atoms.", "The values leave out spin–orbit coupling.", "The remaining notes are on the crystal's structure and ground state.", "In our tests on UO₂, CeO₂ and CeF₃, the gap in r²SCAN+U was about 1 to 3 eV too narrow (against the measured gaps in Chen and Kaltsoyannis, J. Phys. Chem. C 126, 11426, 2022; Lukens et al., Chemical Science, 2023; and Itoh et al., Journal of Luminescence, 2009).", "r²SCAN+U can choose the wrong magnetic order, or give one to a crystal that really has none."], "caution": "The crystal's structure or ground state is in some doubt; see the notes after the results.", "values": {"mean_charges_e": {"Tl": 0.74, "Ce": 2.0, "Br": -0.68}, "mean_basin_volumes_Å3": {"Tl": 33.2, "Ce": 21.8, "Br": 41.0}}, "structure": {"cell": {"a": 9.984, "b": 15.615, "c": 7.391, "beta": 127.32}, "sites": [["Tl", "4e", 0, 0.144, 0.25], ["Ce", "4e", 0, 0.5884, 0.25], ["Br", "8f", 0.1609, 0.2831, 0.6715], ["Br", "8f", 0.2266, 0.465, 0.2327]], "relaxed_in": "r²SCAN+U (U = 1 eV on Ce)", "starting_structure": "a calculated one from the Alexandria database"}, "ground_state": {"method": "r²SCAN+U", "program": "our DFT code", "energy_above_hull_meV_per_atom": 49, "magnetic_order": "ferromagnetic", "kind_of_order_is_decided_in_this_method": false}, "notes_on_the_results": {"notes": ["The basins leave out 4% of the cell, where the density is under 0.001 electrons per bohr³.", "The remaining notes are on the crystal's structure and ground state.", "The magnetic order is undecided, since the lowest states are too close to rank with confidence."]}, "run_times": {"this_property": ["Our DFT code, r²SCAN+U single point with Bader charges (12 atoms, 90 k-points, spin-polarised): 48 s on 16 vCPUs (Intel Xeon)."]}}